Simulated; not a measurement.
{"formula": "Y3Ag3Ga8", "space_group": "Immm", "property": "surface energy and work function", "of": {"face": "(0 1 1)", "terminations": ["Ga, with YAg at 0.09 Å beneath it as cut", "Ga, with Ga at 0.84 Å and Y at 1.06 Å beneath it as cut"]}, "method": {"name": "r²SCAN on a slab", "program": "dft", "known_error": "In our r²SCAN tests, work functions were 0.2 eV too low on average and up to 0.7 (37 faces of 16 crystals), and five elements' mean surface energies within 21% of measurement; compounds' are untested."}, "notes": ["The surface stress is rough: in our test on one face of a metal, it went from 0.8 to 1.9 N/m with the mesh and the thickness.", "The cut breaks 23.3 Y–Ga (3.07 to 3.36 Å), 11.7 Ag–Ga (2.63 to 2.83 Å), 5.8 Y–Ag (3.58 Å) and 2.9 Ga–Ga (2.49 Å) bonds per nm², for the two new faces together.", "The slab's two sides differ, so its energy and stress are their means, and any pair of numbers is in the order of the terminations.", "The slab is bare and stoichiometric. A learned potential (PET-OMat) chose its cut and starting positions, from which r²SCAN relaxed it, with its middle held. A reconstruction may have been missed, and no other thickness was tried."], "structure": {"cell": {"a": 4.278, "b": 9.511, "c": 12.927}, "sites": [["Y", "2a", 0, 0, 0], ["Y", "4i", 0, 0, 0.3011], ["Ag", "2d", 0.5, 0, 0.5], ["Ag", "4h", 0, 0.1977, 0.5], ["Ga", "8l", 0, 0.2808, 0.143], ["Ga", "8l", 0, 0.3692, 0.3407]], "relaxed_in": "r²SCAN", "starting_structure": "a calculated one from the Materials Project", "slab": {"atoms": 28, "thickness_A": 15.3, "surface_cell": {"a": 4.28, "b": 8.3, "gamma": 75.1}}}, "values": {"mean_surface_energy_J_per_m2": 1.08, "work_function_eV": [3.68, 4.11], "mean_tensile_surface_stress_averaged_over_directions_N_per_m": 1.5, "outer_atoms_move_out_from_slab_middle_A": [{"Ga": 0.1}, {"Ga": -0.3}]}, "ground_state": {"method": "r²SCAN", "program": "dft", "energy_above_hull_meV_per_atom": 1, "magnetic_order": "none"}, "notes_on_the_results": {"notes": ["Another cut of this face gives 1.12 J/m², as the mean of its two sides."]}, "run_times": {"this_property": ["The learned potential PET-OMat, first guess at the structure, which DFT may not use (14 atoms): 10 s on 4 vCPUs (AMD EPYC).", "The learned potential PET-OMat, screening and relaxations of candidate slabs, 3 runs (at most 112 atoms): from 32 s (1 face) to 4.2 min (13 faces) on 16 vCPUs, summing to 5.9 min.", "r²SCAN relaxation in a fixed cell, 2 runs (70 atoms, cell with vacuum): 6 s (12 k-points, 6 steps) and 7 s (15 k-points, 5 steps) on one H100 GPU.", "r²SCAN relaxation in a fixed cell, 2 runs (cell with vacuum, 6 steps): 56 s (28 atoms, 45 k-points) and 3.2 min (56 atoms, 25 k-points) on 16 vCPUs (AMD EPYC).", "r²SCAN single point, 5 runs: from 91 s (28 atoms, 91 k-points, cell with vacuum) to 3.3 min (56 atoms, 49 k-points, cell with vacuum) on 16 vCPUs (AMD EPYC), summing to 10 min.", "r²SCAN single point, 3 runs: from 2.6 min (14 atoms, 910 k-points) to 4.5 min (70 atoms, 30 k-points, cell with vacuum) on 4 vCPUs (Intel Xeon), summing to 11 min.", "Together these used 6.1 vCPU-hours and 12 s of an H100.", "These runs were for 4 cuts of its faces together."]}}